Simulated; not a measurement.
{"formula": "Li2MnV(P2O7)2", "space_group": "P1", "property": "magnetic ground state among collinear orders", "method": {"name": "r²SCAN+U (U = 1.7 eV on Mn and 1 eV on V)", "program": "dft", "known_error": "On oxides and halides with a U in our tests, it told rightly whether a magnet has a net moment or is an antiferromagnet in 158 of 184, missed measured ordered moments by 0.3 μB on average, and gave an order to 10 of 11 that really have none. Its competing phases and elements may have used any of our builds. Put on one zero, their energies agreed within 0.13 meV per atom in nine of ten, but about one magnetic run in fifty ended in another state."}, "notes": ["The moments are spins alone, and a site's is that within a sphere whose radius is about 0.4 of its atom's shortest bond.", "A label such as O1 counts that element's sites, in the structure's order.", "In our tests on oxides, the gap in r²SCAN with a U missed measured ones by 0.5 eV on average, and was about as often too wide as too narrow."], "caution": "Some of these results are doubtful; see the notes after them.", "values": {"magnetic_order": "ferromagnetic", "kind_of_order_is_decided_in_this_method": false, "net_moment_μB_per_formula_unit": 6.0, "magnetisation_T": 0.27, "site_moments_μB": {"Mn": 3.38, "V": 1.53, "O1": 0.03, "O13": 0.04}, "list_of_orders": [{"order": "parallel spins", "energy_meV_per_magnetic_atom": 0}, {"order": "spins opposed in none of the Mn–Mn pairs at 4.78 Å, none of the Mn–V pairs at 5.12 Å and all at 5.23 Å", "energy_meV_per_magnetic_atom": 0.6}, {"order": "spins opposed in all of the Mn–Mn pairs at 4.78 Å, all of the Mn–V pairs at 5.12 Å and none at 5.23 Å", "energy_meV_per_magnetic_atom": 1.6}, {"order": "Mn opposed to V (spins opposed in none of the Mn–Mn pairs at 4.78 Å, all of the Mn–V pairs at 5.12 Å and all at 5.23 Å)", "energy_meV_per_magnetic_atom": 7.6}]}, "structure": {"cell": {"a": 4.776, "b": 7.018, "c": 8.176, "alpha": 88.24, "beta": 89.44, "gamma": 70.86}, "sites": [["Li", "1a", 0, 0, 0], ["Li", "1a", 0.3483, 0.6537, 0.5042], ["Mn", "1a", 0.9612, 0.0571, 0.6407], ["V", "1a", 0.3888, 0.602, 0.1414], ["P", "1a", 0.385, 0.2375, 0.4277], ["P", "1a", 0.5794, 0.8072, 0.8176], ["P", "1a", 0.7728, 0.8446, 0.323], ["P", "1a", 0.9665, 0.4156, 0.93], ["O", "1a", 0.0464, 0.2145, 0.8498], ["O", "1a", 0.105, 0.187, 0.4679], ["O", "1a", 0.2282, 0.4841, 0.9654], ["O", "1a", 0.3107, 0.4402, 0.3404], ["O", "1a", 0.3647, 0.855, 0.6734], ["O", "1a", 0.4244, 0.8237, 0.9816], ["O", "1a", 0.5604, 0.7235, 0.3187], ["O", "1a", 0.574, 0.0781, 0.2988], ["O", "1a", 0.5694, 0.2284, 0.5809], ["O", "1a", 0.7689, 0.5756, 0.7939], ["O", "1a", 0.7784, 0.42, 0.0829], ["O", "1a", 0.7918, 0.9296, 0.8151], ["O", "1a", 0.9315, 0.819, 0.4846], ["O", "1a", 0.9824, 0.8104, 0.1768]], "relaxed_in": "r²SCAN+U (U = 1.7 eV on Mn and 1 eV on V)", "starting_structure": "a calculated one from the Materials Project"}, "ground_state": {"method": "r²SCAN+U", "program": "dft", "energy_above_hull_meV_per_atom": 2}, "notes_on_the_results": {"notes": ["By their coarse meshes of k-points, the list's energies can be several meV off.", "The magnetic order is undecided, since the lowest states are too close to rank with confidence. One of them has opposed spins and no net moment, and the values are for another.", "This is the lowest state found from 16 collinear starts. The list's distances and energies, per Mn or V atom, are from rougher runs with fewer k-points, on the structure relaxed from parallel spins. With the full k-points, and relaxed only where that promised a gain, the best other state lies 0.6 meV per Mn or V atom higher. In the rougher runs, an opposed order at +1.6 meV per Mn or V atom has a gap in r²SCAN+U that is 0.13 eV wider than parallel spins'. The list leaves out further states, from +1.6 up.", "The electrons with a U may settle in several states, and this is the lowest that a search found in this cell."]}}